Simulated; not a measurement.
{"formula": "HfTi2Pd2", "space_group": "I4/mmm", "property": "relaxed structure and formation energy", "method": {"name": "r²SCAN", "program": "dft", "known_error": "On alloys and other crystals with few anions or none in our tests, it missed measured formation enthalpies by 0.05 eV per atom and volumes by 1.5% on average. Its competing phases and elements may have used any of our builds. Put on one zero, their energies agreed within 0.13 meV per atom in nine of ten, but about one magnetic run in fifty ended in another state."}, "notes": ["A learned potential took the relaxation's first steps, and DFT finished it. No distortion of lower symmetry was looked for, except any that an order of spins or orbitals brings, so the crystal may be unstable against one.", "The values with spin–orbit coupling rest on a further run, with no atom moved and the spins started along c. All the others leave it out.", "The hull is built from a list of measured and predicted phases of these elements, in the same method. Most of those were relaxed by a learned potential and then loosely by DFT, which in a few left the potential's cell as it was.", "In our tests the cohesive energies of 22 transition metals missed by 0.4 eV per atom on average, and a compound carries its elements' errors in proportion.", "The states at the Fermi level are averaged over about 0.1 eV.", "The formation energy is relative to hcp Hf, ω-Ti (lower in r²SCAN than its usual form) and fcc Pd (ferromagnetic in r²SCAN, unlike the real metal; the moments lower that metal by about 10 meV per Pd atom).", "Our list of phases has no other structure of this formula, so none was compared."], "caution": "Some of these results are doubtful; see the notes after them.", "structure": {"cell": {"a": 3.046, "c": 17.964}, "sites": [["Hf", "2a", 0, 0, 0], ["Ti", "4e", 0, 0, 0.201], ["Pd", "4e", 0, 0, 0.39]], "relaxed_in": "r²SCAN", "before_relaxation": {"source": "a calculated one from the Alexandria database", "space_group": "I4/mmm", "cell": {"a": 3.062, "c": 18.033}, "sites": [["Hf", "2a", 0, 0, 0], ["Ti", "4e", 0, 0, 0.201], ["Pd", "4e", 0, 0, 0.3902]]}}, "values": {"formation_energy_eV_per_atom": -0.51, "energy_above_hull_meV_per_atom": 36, "cohesive_energy_eV_per_atom": 5.3, "band_gap_eV": 0.0, "states_at_fermi_level_per_eV_per_atom": 0.63, "unenhanced_sommerfeld_coefficient_mJ_per_K2_per_mol_of_atoms": 1.48, "density_g_per_cm3": 9.71, "volume_Å3_per_atom": 16.67, "magnetic_order": "ferromagnetic", "kind_of_order_is_decided_in_this_method": false, "net_moment_μB_per_formula_unit": 0.3, "formation_energy_with_spin_orbit_eV_per_atom": -0.508, "band_gap_with_spin_orbit_eV": 0.0, "states_at_fermi_level_with_spin_orbit_per_eV_per_atom": 0.63, "dimensions_of_bonding": 3, "is_polar": false, "nearest_neighbours_Å": {"Ti–Pd": 2.7, "Hf–Pd": 2.92}, "neighbours": {"Hf": "8 Pd at 2.92 Å, 4 Hf at 3.05 Å and 2 Ti at 3.61 Å", "Ti": "4 Pd at 2.70 Å, 8 Ti (4 at 2.78 and 4 at 3.05 Å) and 1 Hf at 3.61 Å [1 more Pd at 3.39 Å]", "Pd": "4 Ti at 2.70 Å, 4 Hf at 2.92 Å and 4 Pd at 3.05 Å"}, "lowest_mixture_of_other_formulas": [{"formula": "Ti2Pd", "space_group": "I4/mmm", "share_of_atoms": 0.6, "formation_energy_eV_per_atom": -0.453, "structure_is_from": "the Materials Project"}, {"formula": "HfPd", "space_group": "Cmcm", "share_of_atoms": 0.4, "formation_energy_eV_per_atom": -0.684, "structure_is_from": "the Materials Project"}], "energy_above_that_mixture_meV_per_atom": 36}, "notes_on_the_results": {"notes": ["The magnetic order is undecided, since the lowest states are too close to rank with confidence. DFT often gives a metal weak moments that the real one lacks, so this one's may not be real."]}, "run_times": {"relaxation_and_ground_state": ["The learned potential PET-MAD, first guess at the structure, which DFT may not use (5 atoms): 13 s on 4 vCPUs (AMD EPYC).", "r²SCAN single point, 8 runs: from 8 s (5 atoms, 128 k-points, spin-polarised) to 69 s (10 atoms, 200 k-points, spin-polarised, light settings) on 4 vCPUs (AMD EPYC), summing to 3.0 min.", "r²SCAN single point (10 atoms, 196 k-points, spin-polarised, light settings): 12 s on 16 vCPUs (AMD EPYC).", "r²SCAN relaxation, 3 runs (spin-polarised): from 13 s (5 atoms, 576 k-points, 6 steps) to 17 s (10 atoms, 512 k-points, 4 steps) on 16 vCPUs (AMD EPYC), summing to 43 s.", "r²SCAN single point with band energies (5 atoms, 1,024 k-points, bands at 255 k-points, spin-polarised): 13 s on 16 vCPUs (AMD EPYC).", "r²SCAN single point with density of states (5 atoms, 200 k-points, 1,600-point k-mesh for the density of states, spin-polarised): 19 s on 4 vCPUs (AMD EPYC).", "r²SCAN+SOC single point with density of states (5 atoms, 200 k-points, 1,600-point k-mesh for the density of states): 19 s on 16 vCPUs (AMD EPYC).", "Together these used 37 vCPU-minutes."]}}